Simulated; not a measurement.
{"formula": "CsI2Br", "space_group": "Pnma", "property": "phonon spectrum", "method": {"name": "harmonic phonons by finite displacements in r²SCAN+rVV10", "program": "The DFT code for the forces and phonopy 4.13 for the interpolation, with our own scripts for the force constants and sums", "known_error": "In our tests of r²SCAN on insulators without moments, the highest optical frequency at Γ, without any longitudinal shift, was typically 1.3% from the measured one (91 crystals) and the entropy at 298 K 1.2% (62), with nine in ten within about 6 and 4%, but one soft polar mode was 30% too low."}, "notes": ["The force constants are from frozen waves at 8 distinct wavevectors, on a superlattice that is at least 13 Å across.", "The LO–TO splitting is from Born charges and ε∞ found by perturbation theory with r²SCAN.", "The optical frequencies at Γ are without the shift of the longitudinal modes.", "The sums over the modes are given whether or not the crystal survives to each temperature, and leave out anharmonicity and thermal expansion.", "An instability between the calculated wavevectors could be missed, as could a weak one to a uniform strain.", "The Debye temperature is that of a Debye spectrum with the same mean frequency, and can lie far from the usual one, which rests on the sound waves.", "The dispersion's lines are in the reciprocal axes of the conventional cell, and run from Γ up to the wave that doubles the primitive cell. A point with * is interpolated, which is least sure for the lowest branches, and can make a real mode imaginary. At ζ = 0 the longitudinal modes have their shift for that direction.", "Wavevectors q are in the reciprocal axes of the conventional cell.", "The values leave out spin–orbit coupling.", "The remaining notes are on the crystal's structure and ground state.", "The gap of a halide in r²SCAN+rVV10 is typically 25 to 35% too narrow, by our tests.", "With spin–orbit coupling a gap in r²SCAN+rVV10 is usually too narrow, so it needn't be nearer the real one than the gap without."], "structure": {"cell": {"a": 10.803, "b": 6.544, "c": 9.627}, "sites": [["Cs", "4c", 0.1642, 0.25, 0.0456], ["I", "4c", 0.1277, 0.25, 0.5476], ["I", "4c", 0.4254, 0.25, 0.7653], ["Br", "4c", 0.3365, 0.25, 0.3632]], "relaxed_in": "r²SCAN+rVV10", "starting_structure": "a calculated one from the Materials Project"}, "values": {"has_imaginary_modes": false, "highest_frequency_cm-1": 178, "optical_frequencies_at_gamma_cm-1": [28, 30, 30, 31, 34, 38, 40, 40, 40, 40, 43, 48, 50, 52, 52, 54, 57, 57, 58, 58, 61, 64, 65, 68, 68, 69, 70, 72, 72, 82, 82, 84, 84, 90, 92, 93, 95, 120, 123, 126, 126, 156, 160, 165, 166], "highest_longitudinal_frequency_at_gamma_cm-1": 178, "frequencies_at_zone_boundary_cm-1": {"q = (1/2, 0, 1/2)": [17, 17, 24, 24, 25, 25, 25, 25, 34, 34, 40, 40, 44, 44, 47, 47, 52, 52, 53, 53, 57, 57, 63, 63, 70, 70, 71, 71, 73, 73, 73, 73, 82, 82, 84, 84, 91, 91, 92, 92, 123, 123, 127, 127, 160, 160, 168, 168], "q = (1/2, 0, 0)": [17, 17, 21, 21, 32, 32, 33, 33, 34, 34, 43, 43, 44, 44, 46, 46, 47, 47, 50, 50, 57, 57, 61, 61, 70, 70, 70, 70, 72, 72, 74, 74, 82, 82, 84, 84, 91, 91, 93, 93, 122, 122, 131, 131, 157, 157, 173, 173], "q = (0, 0, 1/2)": [19, 19, 21, 21, 23, 23, 31, 31, 34, 34, 43, 43, 45, 45, 46, 46, 50, 50, 52, 52, 55, 55, 62, 62, 70, 70, 70, 70, 72, 72, 74, 74, 82, 82, 84, 84, 90, 90, 93, 93, 123, 123, 130, 130, 160, 160, 169, 169], "q = (0, 1/2, 1/2)": [22, 22, 28, 28, 30, 30, 36, 36, 40, 40, 41, 41, 45, 45, 46, 46, 50, 50, 54, 54, 56, 56, 59, 59, 65, 65, 67, 67, 69, 69, 77, 77, 83, 83, 84, 84, 90, 90, 93, 93, 123, 123, 126, 126, 161, 161, 161, 161], "q = (1/2, 1/2, 1/2)": [24, 24, 24, 24, 33, 33, 33, 33, 40, 40, 40, 40, 44, 44, 44, 44, 54, 54, 54, 54, 60, 60, 60, 60, 64, 64, 64, 64, 74, 74, 74, 74, 84, 84, 84, 84, 91, 91, 91, 91, 125, 125, 125, 125, 161, 161, 161, 161], "q = (0, 1/2, 0)": [26, 26, 27, 27, 28, 28, 36, 36, 39, 39, 40, 40, 47, 47, 50, 50, 53, 53, 55, 55, 56, 56, 57, 57, 64, 64, 66, 66, 67, 67, 73, 73, 83, 83, 83, 83, 92, 92, 94, 94, 123, 123, 125, 125, 160, 160, 161, 161], "q = (1/2, 1/2, 0)": [30, 30, 30, 30, 34, 34, 34, 34, 37, 37, 37, 37, 45, 45, 45, 45, 53, 53, 53, 53, 56, 56, 56, 56, 64, 64, 64, 64, 73, 73, 73, 73, 83, 83, 83, 83, 92, 92, 92, 92, 125, 125, 125, 125, 161, 161, 161, 161]}, "dispersion_cm-1": {"(ζ, 0, 0)": {"ζ = 0": [0, 0, 0, 28, 30, 30, 31, 34, 38, 40, 40, 40, 41, 43, 48, 50, 52, 53, 54, 57, 58, 58, 61, 63, 64, 66, 68, 68, 69, 71, 72, 73, 82, 82, 84, 84, 92, 92, 93, 95, 120, 123, 126, 134, 156, 160, 165, 178], "ζ = 1/4*": [9, 11, 16, 25, 30, 30, 33, 34, 34, 39, 41, 42, 43, 43, 47, 50, 50, 50, 51, 53, 57, 58, 60, 61, 66, 69, 69, 70, 71, 72, 72, 72, 82, 82, 84, 84, 92, 92, 93, 94, 121, 122, 128, 133, 156, 159, 168, 177], "ζ = 1/2": [17, 17, 21, 21, 32, 32, 33, 33, 34, 34, 43, 43, 44, 44, 46, 46, 47, 47, 50, 50, 57, 57, 61, 61, 70, 70, 70, 70, 72, 72, 74, 74, 82, 82, 84, 84, 91, 91, 93, 93, 122, 122, 131, 131, 157, 157, 173, 173]}, "(0, ζ, 0)": {"ζ = 0": [0, 0, 0, 28, 30, 30, 31, 34, 38, 40, 40, 40, 40, 43, 48, 50, 52, 52, 54, 57, 57, 58, 58, 61, 64, 65, 68, 69, 71, 72, 73, 79, 82, 82, 84, 88, 90, 92, 93, 95, 120, 123, 126, 126, 156, 160, 165, 166], "ζ = 1/4*": [14, 14, 26, 28, 29, 35, 35, 37, 37, 38, 39, 39, 41, 41, 45, 46, 52, 54, 56, 58, 58, 58, 59, 60, 64, 65, 65, 66, 69, 72, 73, 76, 82, 82, 83, 85, 91, 93, 93, 95, 121, 124, 125, 125, 157, 160, 163, 164], "ζ = 1/2": [26, 26, 27, 27, 28, 28, 36, 36, 39, 39, 40, 40, 47, 47, 50, 50, 53, 53, 55, 55, 56, 56, 57, 57, 64, 64, 66, 66, 67, 67, 73, 73, 83, 83, 83, 83, 92, 92, 94, 94, 123, 123, 125, 125, 160, 160, 161, 161]}, "(0, 0, ζ)": {"ζ = 0": [0, 0, 0, 28, 30, 30, 31, 34, 38, 40, 40, 40, 40, 43, 48, 50, 52, 52, 57, 57, 57, 58, 61, 61, 64, 65, 68, 68, 69, 71, 72, 73, 82, 82, 84, 84, 90, 92, 93, 97, 120, 126, 126, 132, 156, 165, 166, 171], "ζ = 1/4*": [10, 12, 16, 26, 26, 26, 30, 32, 34, 40, 41, 43, 43, 44, 47, 50, 50, 53, 53, 55, 56, 56, 60, 61, 67, 69, 69, 70, 71, 72, 72, 72, 82, 82, 84, 84, 89, 92, 92, 96, 121, 125, 127, 132, 157, 163, 167, 170], "ζ = 1/2": [19, 19, 21, 21, 23, 23, 31, 31, 34, 34, 43, 43, 45, 45, 46, 46, 50, 50, 52, 52, 55, 55, 62, 62, 70, 70, 70, 70, 72, 72, 74, 74, 82, 82, 84, 84, 90, 90, 93, 93, 123, 123, 130, 130, 160, 160, 169, 169]}}, "density_of_states": {"bin_width_cm-1": 10, "percent_of_modes": [0, 2, 8, 12, 13, 11, 11, 9, 9, 8, 0, 0, 8, 0, 0, 2, 5, 0]}, "mean_frequency_cm-1": 71, "mean_frequency_by_element_cm-1": {"Cs": 54, "I": 74, "Br": 82}, "debye_temperature_of_the_mean_frequency_K": 136, "widest_gap_cm-1": 23, "branch_groups": [{"branches": 40, "range_cm-1": [0, 97], "kinetic_energy_percent": {"I": 48, "Cs": 30, "Br": 22}}, {"branches": 4, "range_cm-1": [120, 134], "kinetic_energy_percent": {"Br": 76, "I": 23}}, {"branches": 4, "range_cm-1": [156, 178], "kinetic_energy_percent": {"I": 96}}], "zero_point_energy_meV_per_atom": 13.2, "vibrational_free_energy_meV_per_atom": {"50 K": 10, "100 K": -2, "200 K": -42, "298 K": -94, "600 K": -298, "1000 K": -629}, "vibrational_entropy_J_per_K_mol_atoms": {"50 K": 15.3, "100 K": 29.5, "200 K": 45.8, "298 K": 55.6, "600 K": 72.9, "1000 K": 85.6}, "isochoric_heat_capacity_J_per_K_mol_atoms": {"50 K": 17.7, "100 K": 22.5, "200 K": 24.3, "298 K": 24.6, "600 K": 24.9, "1000 K": 24.9}, "isochoric_specific_heat_at_298_K_J_per_g_K": 0.211, "mean_on_site_force_constant_N_per_m": {"Cs": 25, "I": 56, "Br": 37}, "rms_displacement_along_one_axis_at_298_K_Å": {"Cs": 0.192, "I": 0.181, "Br": 0.192}, "rms_displacement_along_one_axis_at_0_K_Å": {"Cs": 0.053, "I": 0.051, "Br": 0.058}, "rms_displacement_by_axis_at_298_K_Å": {"Cs": {"a": 0.19, "b": 0.173, "c": 0.211}, "I": {"a": 0.187, "b": 0.174, "c": 0.183}, "Br": {"a": 0.18, "b": 0.204, "c": 0.19}}}, "ground_state": {"method": "r²SCAN+rVV10", "program": "dft", "energy_above_hull_meV_per_atom": 0, "magnetic_order": "none"}, "notes_on_the_results": {"notes": ["The zone's boundary is listed only where a wave doubles the cell. The softest mode there has 43% of its kinetic energy on Cs, 36% on I and 21% on Br. Cs moves furthest."]}, "run_times": {"this_property": ["r²SCAN+rVV10 single point, 65 runs: from 19 s (16 atoms, 64 k-points) to 2.6 min (32 atoms, 32 k-points) on 16 vCPUs (Intel Xeon), summing to 74 min.", "r²SCAN DFPT permittivity and Born charges with their ground state (16 atoms, 24 k-points, further k-points of its own for the field's response): 32 s on 16 vCPUs (Intel Xeon).", "phonopy, phonon spectrum and thermal properties from given force constants (16 atoms): 3 s on 4 vCPUs (AMD EPYC).", "phonopy, phonon density of states from given force constants (16 atoms): 2 s on 4 vCPUs (AMD EPYC).", "phonopy, phonon dispersion from given force constants (16 atoms): 2 s on 4 vCPUs (AMD EPYC).", "Together these used 20 vCPU-hours."]}}